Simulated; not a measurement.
{"formula": "Na2SeO4", "space_group": "Fddd", "property": "elastic stiffness", "method": {"name": "r²SCAN, from the stresses under strains of about 1% with the atoms relaxed, at 0 K", "program": "dft", "known_error": "In our tests of r²SCAN on semiconductors and insulators without moments, the bulk modulus was typically 6% from the measured one (167 crystals), and the shear modulus 4%, mostly too high (57)."}, "notes": ["The constants are the independent ones, in Voigt's notation, with x along a and y in the plane of a and b.", "The first three moduli are a polycrystal's, as Hill's means of Reuss's and Voigt's bounds, and they give the sound speeds and the Debye temperature. The hydrostatic bulk modulus is a single crystal's, in the limit of zero pressure. The minimum conductivity is Cahill's estimate of what vibrations alone would carry in the same solid fully disordered, at high temperature, and isn't the crystal's.", "An elastically stable crystal can still have unstable vibrations.", "The remaining notes are on the crystal's structure and ground state.", "The gap in r²SCAN is typically 20 to 30% too narrow, by our tests."], "caution": "The crystal's structure or ground state is in some doubt; see the notes after the results.", "values": {"bulk_modulus_GPa": 43.4, "shear_modulus_GPa": 22.7, "young_modulus_GPa": 58.1, "poisson_ratio": 0.28, "elastically_stable": true, "elastic_constants_GPa": {"C11": 78.8, "C12": 25.0, "C13": 29.8, "C22": 69.3, "C23": 13.6, "C33": 114, "C44": 12.5, "C55": 23.3, "C66": 21.7}, "density_g_per_cm3": 3.25, "hydrostatic_bulk_modulus_GPa": 42.5, "bulk_modulus_bounds_GPa": [42.5, 44.3], "shear_modulus_bounds_GPa": [21.1, 24.4], "universal_anisotropy_index": 0.82, "bulk_over_shear_modulus": 1.91, "young_moduli_along_x_y_z_GPa": [64.2, 61.2, 102], "linear_compressibilities_along_x_y_z_per_TPa": [7.15, 10.7, 5.64], "longitudinal_sound_speed_km_per_s": 4.76, "transverse_sound_speed_km_per_s": 2.64, "mean_sound_speed_km_per_s": 2.94, "debye_temperature_K": 366, "minimum_lattice_thermal_conductivity_W_per_m_K": 0.97}, "measured": ["Measured: density 3.213 g/cm³ (orthorhombic).", "Measured: density 3.213 g/cm³ (orthorhombic, 290.55 K)."], "structure": {"origin_choice": 2, "cell": {"a": 6.091, "b": 10.09, "c": 12.549}, "sites": [["Na", "16f", 0.125, 0.4403, 0.125], ["Se", "8a", 0.125, 0.125, 0.125], ["O", "32h", 0.03, 0.2763, 0.4477]], "relaxed_in": "r²SCAN", "starting_structure": "a measured one from the Crystallography Open Database"}, "ground_state": {"method": "r²SCAN", "program": "dft", "energy_above_hull_meV_per_atom": 0, "magnetic_order": "none"}, "notes_on_the_results": {"notes": ["The remaining notes are on the crystal's structure and ground state.", "Learned potentials relaxed some other structures of this formula and put them higher, and DFT didn't calculate them, so one may still be lower."]}, "run_times": {"this_property": ["r²SCAN relaxation in a fixed cell for the elastic constants, 7 runs (14 atoms, 5×5×5 k-mesh): from 10 s (4 steps) to 21 s (6 steps) on 16 vCPUs (AMD EPYC), summing to 91 s."]}}